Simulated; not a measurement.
{"formula": "CuCdAlTe3", "space_group": "Cm", "property": "point defect", "of": {"defect": "Al vacancy"}, "method": {"name": "r²SCAN+rVV10 supercell at one k-point, searched from several starting structures in PBEsol, corrected for its size, and set against HSE06's band edges", "program": "VASP 6.6.1, with our DFT code for the band edges and the permittivity, our DFT code for the search for higher spins, and pydefect 0.10.1 for the correction", "known_error": "This sort of defect wasn't checked systematically, but donors' levels deeper than 0.1 eV were 0.4 eV from measured ones on average, and anion vacancies' 0.6 eV; formation energies were 0.5 eV off for Schottky and Frenkel pairs, nearly all in halides, and a like calculation of neutral oxygen vacancies was 0.8 eV off."}, "notes": ["Charges from +1 to −3 were calculated, in a supercell of 48 atoms whose images lie 10.7 Å apart. There, at one mean-value k-point, away from Γ, VASP relaxed 26 defect structures with PBEsol, and then, with r²SCAN+rVV10, the best at each charge that the defect held. A relaxation stops, often at its first step in the second functional, once it is predicted to gain under 4 meV more in the first or 8 meV in the second, and that gain is counted. One that runs out of steps may have up to 50 meV left. The size correction (after Kumagai and Oba) uses a static permittivity of 10.5 to 10.7 by axis.", "At a charge of −1 or above, the vacancy's holes can bond the anions around it in many ways. So further starting structures brought those anions together, or moved one towards the empty site. The most promising new structures, if any, were also relaxed in r²SCAN+rVV10, and count where it finds them clearly lower. A still lower one isn't ruled out.", "The remaining notes are on the crystal's structure and ground state.", "r²SCAN+rVV10 puts Cu's and Ag's filled d levels too high, so such a compound's gap is typically 0.6 to 1.1 eV too narrow, and can close."], "caution": "Some of these results are doubtful; see the notes after them.", "values": {"host_band_gap_eV": 1.51, "stable_charges": null, "transition_levels": [{"charges": "0/-1", "above_valence_band_eV": null, "below_conduction_band_eV": null}, {"charges": "-1/-2", "above_valence_band_eV": null, "below_conduction_band_eV": null}, {"charges": "-2/-3", "above_valence_band_eV": 1.02, "below_conduction_band_eV": 0.49}], "formation_energy_with_fermi_level_at_valence_band_top_eV": {"0": null, "-1": null, "-2": null, "-3": null}, "formation_energy_with_fermi_level_in_mid_gap_eV": null, "growth_for_these_energies": {"favours_the_defect": "most", "chemical_potentials_from_elements_at_0_K_eV": {"Al": -1.45}, "in_equilibrium_with": ["the phases into which the crystal would decompose, in its place", "elemental Te", "solid CuAlTe₂ from the Materials Project", "solid CuTe from the Materials Project"]}, "opposite_growth": {"chemical_potentials_from_elements_at_0_K_eV": {"Al": -0.92}, "in_equilibrium_with": ["the phases into which the crystal would decompose, in its place", "elemental Cu", "solid CdTe from the Materials Project", "solid CuAlTe₂ from the Materials Project", "solid CdAl₂Te₄ from the Materials Project"], "adds_to_formation_energy_eV": 0.53}, "unpaired_electrons": {"0": null, "-1": null, "-2": null, "-3": null}}, "structure": {"cell": {"a": 14.451, "b": 4.342, "c": 6.21, "beta": 115.33}, "sites": [["Cu", "2a", 0, 0, 0], ["Cd", "2a", 0.3326, 0, 0.3168], ["Al", "2a", 0.6598, 0, 0.6341], ["Te", "2a", 0.1513, 0, 0.8802], ["Te", "2a", 0.5046, 0, 0.2199], ["Te", "2a", 0.8347, 0, 0.606]], "relaxed_in": "r²SCAN+rVV10", "starting_structure": "a calculated one, made by putting other elements into a structure from the Materials Project or the Crystallography Open Database and relaxing it with the learned potential PET-OMat"}, "ground_state": {"method": "r²SCAN+rVV10", "program": "our DFT code", "energy_above_hull_meV_per_atom": 16, "magnetic_order": "none"}, "notes_on_the_results": {"notes": ["Aligned by the mean electrostatic potential, HSE06's valence-band top lies 0.43 eV below r²SCAN+rVV10's, and its conduction-band bottom 0.10 eV above r²SCAN+rVV10's, whose gap is 0.98 eV with the supercell's settings. These values leave out spin–orbit coupling, which narrows the ground state's gap by 0.10 eV. Unless it is said below, a deep level stays put while those edges move, so its depth changes by that edge's shift.", "It isn't clear whether one of its orbitals shifts with a band edge from r²SCAN to HSE06, which leaves its level (−1/−2) unsettled.", "At a charge of −3, its 4 nearest Te (at first 2.59 to 2.69 Å away) move about 0.2 Å inwards. At a charge of −2, with one unpaired electron and 35% of the atoms' spin on one Te, its 4 nearest Te (at first 2.59 to 2.69 Å away) move about 0.15 Å inwards. At a charge of −1, with two unpaired electrons and 36% of the atoms' spin on one Te and two Cu, its 4 nearest Te (at first 2.59 to 2.69 Å away) move about 0.2 Å inwards. At a charge of 0, with one unpaired electron and 60% of the atoms' spin on two Cu and three Te, one Te atom nearby moves 1.2 Å towards the site, and then has 2 Cd at 2.85 Å and 1 Te at 2.91 Å.", "At a charge of +1 it or the atoms near it can rearrange, but the best such structure that was found seems to miss being stable by 0.69 eV (which isn't settled) where it comes nearest: one Te atom nearby moves 1.7 Å towards the site, and then has 2 Te at 2.91 Å and 1 Al at 2.92 Å.", "These energies put the crystal 16 meV per atom above its competing phases of other formulas, which is within the functional's error, so it is taken as level with them, which narrows the chemical potentials' range or fixes them.", "Where a closed shell's last filled and first empty orbitals lay close in energy and were at least partly localised, our DFT code relaxed it in r²SCAN+rVV10 both without spin and as a triplet. For the charge of −1, where they lay 0.04 eV apart, the triplet was then relaxed in VASP too, and there it lies 0.10 eV lower than the closed shell, and so takes its place. So the spin at −1 is unsure in r²SCAN+rVV10. No state with opposed spins and no net moment was sought.", "This method gives each carrier all of its band edge's move from r²SCAN to HSE06, or none of it, though a carrier may really take a part. Carriers that several atoms near the defect share are given none, which may leave the calculated state too low at a charge of +1, 0, −1 and −2. So the energy at a charge of +1, 0 or −1 turns on that, and isn't settled. That leaves the list of stable charges and the levels (0/−1) and (−1/−2) unsettled.", "With the Fermi level near enough to the conduction-band bottom its energy is below zero, so it would form until it had pushed the Fermi level back.", "The size correction reaches 1.9 eV, so the energy at a charge of −3 is less sure. The depth of the level (−2/−3) is nearly all the valence-band top's move to HSE06's and the size correction, so it may in truth be shallow. Each charge's spin was chosen at a k-point that splits degenerate levels, and in PBEsol unless another came close there or a triplet was run as above, so a higher one may be the true one. Only the nearest neighbours are listed, so longer bonds may be left out.", "Separate calculations, on this crystal or similar ones, suggest that, at a charge of 0, −1, −2 or −3, the vacancy may have a lower structure than this search found, in which an atom of another element has left its own site for the empty one. So the values that this is estimated to change most aren't given, and others may be off by some tenths of an eV. The other values and notes are for the structures that were found, which may persist behind a barrier that wasn't calculated.", "At some charges this defect may be lower with a carrier that traps itself beside it, since such a trap wasn't sought at every charge. So the values that this is likeliest to change aren't given, and the others are for the structures that were found."]}, "run_times": {"this_property": ["Our DFT code, r²SCAN single point, 2 runs (6 atoms): 11 s (48 k-points) and 22 s (243 k-points) on 4 vCPUs (AMD EPYC).", "Our DFT code, r²SCAN single point with band energies, 3 runs (6 atoms): from 10 s (48 k-points, bands at 5 k-points) to 23 s (48 k-points, bands at 110 k-points) on 4 vCPUs (AMD EPYC), summing to 46 s.", "Our DFT code, HSE06 single point with band energies (6 atoms, 72 k-points, bands at 1 k-point): 59 s on 16 vCPUs (AMD EPYC).", "Our DFT code, r²SCAN DFPT Γ-point phonons, permittivity and Born charges with their ground state (6 atoms, 135 k-points, further k-points of its own for the field's response): 52 s on 16 vCPUs (AMD EPYC).", "pydefect, finite-size charge corrections, 40 runs: 1 to 5 s each on 4 vCPUs, summing to 1.9 min.", "Our DFT code, r²SCAN+rVV10 relaxation of a supercell's atoms, to compare its spins, 2 runs (47 atoms, 1 k-point, 2 steps): 3.0 min and 5.3 min (spin-polarised) on 4 vCPUs (Intel Xeon).", "Its runs, timed or not, include those on the perfect crystal, and any on an element, but not those behind its hull of competing phases."]}}